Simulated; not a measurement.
{"formula": "Hf3CuAu2Al3", "space_group": "P-62m", "property": "optical response and colour of a metal", "method": {"name": "r²SCAN", "program": "dft", "known_error": "In our tests on 21 metals, its reflectance near 633 nm missed the measured one by 4 percentage points in the median, but by 19 to 28 in copper, TiN and AuAl₂, and in an earlier test by 38 in VN."}, "notes": ["The spectrum is that of independent particles, without local fields or spin–orbit coupling. The free electrons' damping isn't calculated, but taken as 0.1 eV. The transitions between bands are smeared by 0.1 eV, and their lifetimes, which would smooth peaks and dips, are left out.", "A reflectance is a flat surface's at normal incidence, and the colour is that of its mirror reflection in daylight. They and ε are means over polarisations. The film is free-standing and has that mean ε, and the sunlight is AM1.5G. The sphere is far smaller than the wavelength, and a value for a range is a mean over photon energy. The dip is the lowest clear local minimum from 390 to 750 nm, and its place is only rough.", "r²SCAN puts the filled d bands of Au too high, so any transitions from them begin too low, in a true metal by some tenths of an eV.", "The lowest plasmon is taken as the first energy at which ε₁ rises through zero with an ε₂ under 2, or under 5 if that zero is sharp. The strongest peak of energy loss can lie far higher. Over 8 eV ε₁ often grazes zero, so the plasmon can be many eV wide, and another zero could have counted. Its energy hasn't been tested against measurement."], "values": {"unscreened_plasma_energy_of_free_electrons_eV": 2.08, "least_unscreened_plasma_energy_over_polarisations_eV": 1.99, "polarisation_of_plasmon_and_onset": "along c", "lowest_plasmon_eV": 15.76, "interband_onset_eV": null, "reflectance_percent": {"450 nm": 51, "550 nm": 57, "633 nm": 53, "650 nm": 53}, "permittivity_at_633_nm": {"ε1": 4.8, "ε2": 23}, "dip_in_reflectance": {"wavelength_nm": 460, "reflectance_percent": 51}, "interband_ε2": {"0.5 eV": 58, "0.75 eV": 42, "1 eV": 39, "1.25 eV": 34, "1.5 eV": 32, "2 eV": 23, "3 eV": 16, "5 eV": 11}, "colour_CIELAB": {"L*": 79, "a*": -4, "b*": 3, "C*": 5}, "sunlight_absorbed_by_an_opaque_piece_percent": 43, "daylight_through_a_10_nm_film_percent": 19, "width_of_hyperbolic_range_eV": 0.0, "absorption_of_a_small_sphere_in_water_um2_per_um3": {"400 to 700 nm": 13, "700 to 1350 nm": 4.2}, "mean_interband_ε2_from_800_to_2500_nm": 40}, "structure": {"cell": {"a": 6.735, "c": 4.012}, "sites": [["Hf", "3f", 0.4088, 0, 0], ["Cu", "1a", 0, 0, 0], ["Au", "2d", "1/3", "2/3", 0.5], ["Al", "3g", 0.7606, 0, 0.5]], "relaxed_in": "r²SCAN", "starting_structure": "a calculated one from the Open Quantum Materials Database"}, "ground_state": {"method": "r²SCAN", "program": "dft", "energy_above_hull_meV_per_atom": 12, "magnetic_order": "none"}, "notes_on_the_results": {"notes": ["The free electrons' plasma energy is 2.08 eV (2.0 across c and 2.2 along c). The plasmon is given for light polarised along c, where the crystal conducts best. That polarisation's ε₁ first rises through zero at 0.28 eV, but with an ε₂ of 88 that is too damped to count as a plasmon. The lowest zero that is sharp, or has little loss, is the plasmon at 15.76 eV.", "Up to 8 eV, the mean ε₂ of the transitions between bands has a local peak of 11 at 5.2 eV. For light polarised along c, the ε₂ of the transitions between bands is already over 1 at 0.3 eV, the lowest energy that is looked at, so no onset is given. A clear window, in which it stays under 1 just above the plasmon, is looked for only where the plasmon lies under 5 eV.", "Between 0.5 and 5 eV, a small sphere of it in water absorbs with its most prominent peak at 4.56 eV, where its cross-section for each volume is 45 μm² per μm³ and ε is −0.73 + 8.8i for the polarisation that absorbs most. The sphere's plasmon needs ε₁ near −3.5 and a small ε₂.", "From 3.30 eV to 3.85 eV, ε₁ is negative for one polarisation and positive for another, and that is the widest of several such stretches. But to count as hyperbolic it has to be larger in size than ε₂ in both, and no such range is 0.05 eV wide. Within that stretch it comes nearest at 3.49 eV, where ε is −2.6 + 11i across c and 2.3 + 9.1i along c."]}, "run_times": {"this_property": ["r²SCAN single point with independent-particle optics (9 atoms, 539 k-points, 135 bands, k·p interpolation between the k-points): 1.8 min on 4 vCPUs (AMD EPYC)."]}}